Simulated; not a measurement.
{"formula": "LaNpO4(OH)2", "space_group": "P-1", "property": "band gap", "method": {"name": "HSE06, without phonons or spin–orbit coupling, but for the values that name the coupling", "program": "dft", "known_error": "In our three tests on gaps that end in an empty f level, HSE06 without spin–orbit coupling lay 0 to 1.1 eV above the measured optical gap."}, "notes": ["The change that spin–orbit coupling makes to the gap is from HSE06 made self-consistent with it.", "Coordinates of k are in the reciprocal axes of the conventional cell."], "structure": {"cell": {"a": 5.153, "b": 5.29, "c": 6.168, "alpha": 64.35, "beta": 68.65, "gamma": 63.91}, "sites": [["La", "1a", 0, 0, 0], ["Np", "1h", 0.5, 0.5, 0.5], ["O", "2i", 0.0779, 0.739, 0.7343], ["O", "2i", 0.2811, 0.5484, 0.2866], ["O", "2i", 0.4304, 0.1372, 0.7164], ["H", "2i", 0.0978, 0.2531, 0.2964]], "relaxed_in": "r²SCAN", "starting_structure": "a calculated one from the Alexandria database"}, "values": {"band_gap_eV": 3.25, "gap_type": "indirect", "valence_top_at": "Γ", "conduction_bottom_at": "zone-boundary point k = (0.5, 0.5, 0.5)", "least_direct_gap_eV": 3.3, "least_direct_gap_at": "Γ", "band_gap_with_spin_orbit_eV": 2.93, "least_direct_gap_with_spin_orbit_eV": 3.02}, "ground_state": {"method": "r²SCAN", "program": "dft", "energy_above_hull_meV_per_atom": 50, "band_gap_eV": 1.45, "band_gap_with_spin_orbit_eV": 1.23, "magnetic_order": "none"}, "run_times": {"this_property": ["HSE06 single point with band energies, 2 runs (10 atoms): 42 s (36 k-points, bands at 1 k-point) and 2.7 min (150 k-points, bands at 8 k-points) on 16 vCPUs (Intel Xeon).", "HSE06+SOC single point with band energies (10 atoms, 36 k-points, bands at 1 k-point): 3.5 min on 16 vCPUs (Intel Xeon).", "Together these used 1.8 vCPU-hours."]}}